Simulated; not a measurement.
{"series": "Ions by the loss of Me from MMe2(iPr), in the gas", "what_changes": "the central atom, M", "about": "These values are gathered from the members' own records, and the series may have further members that aren't given here. A pair of members is compared in the methods that have both. The methods disagree on it if two put it in opposite orders, each by more than any stated margin, and it's otherwise too close to tell if one is within that margin. Signs are counted likewise. A percentage is null where the mean size is within the margin. Agreement between methods doesn't show that they're right.", "quantities": [{"quantity": "the threshold at 0 K of dissociative attachment, with the electron on what is lost, in eV", "methods_and_checks": ["A threshold is the least energy that an electron has to bring for the parts at rest, with no barrier or resonance calculated, and a negative one means that the step gives out energy. Single points in PySCF, in a triple-zeta basis with diffuse functions (quadruple zeta for CCSD(T)), on ωB97X-D3(BJ) structures, with a shared spin–orbit shift and, unless the value is vertical, zero-point energy. A member may never have been made. Each ion has the lowest form that any start reached. Other isomers weren't searched for, and may lie lower. Thresholds of attachment aren't checked against measurements."], "members": [{"member": "e⁻ + BMe2(iPr) → BMe(iPr) + CH3⁻", "ωB97M-V": 4.43, "PBE0-D3(BJ)": 4.36, "r²SCAN-D4": 4.2, "B2GP-PLYP-D3(BJ)": 4.37, "CCSD(T)": 4.34}, {"member": "e⁻ + AlMe2(iPr) → AlMe(iPr) + CH3⁻", "ωB97M-V": 3.57, "PBE0-D3(BJ)": 3.44, "r²SCAN-D4": 3.37, "B2GP-PLYP-D3(BJ)": 3.48, "CCSD(T)": 3.47}, {"member": "e⁻ + GaMe2(iPr) → GaMe(iPr) + CH3⁻", "ωB97M-V": 3.16, "PBE0-D3(BJ)": 3.17, "r²SCAN-D4": 3.07, "B2GP-PLYP-D3(BJ)": 3.2, "CCSD(T)": 3.18}, {"member": "e⁻ + InMe2(iPr) → InMe(iPr) + CH3⁻", "ωB97M-V": 2.65, "PBE0-D3(BJ)": 2.62, "r²SCAN-D4": 2.48, "B2GP-PLYP-D3(BJ)": 2.63, "CCSD(T)": 2.62}, {"member": "e⁻ + SiMe2(iPr) → SiMe(iPr) + CH3⁻", "ωB97M-V": 2.55, "PBE0-D3(BJ)": 2.92, "r²SCAN-D4": 2.94, "B2GP-PLYP-D3(BJ)": 2.76, "CCSD(T)": 2.62}, {"member": "e⁻ + GeMe2(iPr) → GeMe(iPr) + CH3⁻", "ωB97M-V": 2.01, "PBE0-D3(BJ)": 2.23, "r²SCAN-D4": 2.23, "B2GP-PLYP-D3(BJ)": 2.14, "CCSD(T)": 2.05}, {"member": "e⁻ + SnMe2(iPr) → SnMe(iPr) + CH3⁻", "ωB97M-V": 1.69, "PBE0-D3(BJ)": 1.83, "r²SCAN-D4": 1.81, "B2GP-PLYP-D3(BJ)": 1.69, "CCSD(T)": 1.65}, {"member": "e⁻ + PMe2(iPr) → PMe(iPr) + CH3⁻", "ωB97M-V": 3.14, "PBE0-D3(BJ)": 3.12, "r²SCAN-D4": 2.98, "B2GP-PLYP-D3(BJ)": 3.1, "CCSD(T)": 3.08}, {"member": "e⁻ + AsMe2(iPr) → AsMe(iPr) + CH3⁻", "ωB97M-V": 2.73, "PBE0-D3(BJ)": 2.79, "r²SCAN-D4": 2.68, "B2GP-PLYP-D3(BJ)": 2.76, "CCSD(T)": 2.73}, {"member": "e⁻ + SbMe2(iPr) → SbMe(iPr) + CH3⁻", "ωB97M-V": 2.49, "PBE0-D3(BJ)": 2.56, "r²SCAN-D4": 2.44, "B2GP-PLYP-D3(BJ)": 2.52, "CCSD(T)": 2.47}], "agreement": {"margin": 0.05, "all methods": {"on_each_member's_sign": {"agree": 10, "disagree": 0}, "on_each_pair's_order": {"agree": 40, "disagree": 2, "too_close_to_tell": 3}}, "PBE0-D3(BJ) against ωB97M-V": {"on_each_member's_sign": {"agree": 10, "disagree": 0}, "on_each_pair's_order": {"agree": 42, "disagree": 2, "too_close_to_tell": 1}, "mean_difference": 0.062, "mean_absolute_difference_as_percent_of_the_mean_size": 3.9, "mean_absolute_difference_in_changes_between_members_as_percent_of_their_mean_size": 18.9}, "r²SCAN-D4 against ωB97M-V": {"on_each_member's_sign": {"agree": 10, "disagree": 0}, "on_each_pair's_order": {"agree": 40, "disagree": 2, "too_close_to_tell": 3}, "mean_difference": -0.022, "mean_absolute_difference_as_percent_of_the_mean_size": 5.9, "mean_absolute_difference_in_changes_between_members_as_percent_of_their_mean_size": 25.4}, "B2GP-PLYP-D3(BJ) against ωB97M-V": {"on_each_member's_sign": {"agree": 10, "disagree": 0}, "on_each_pair's_order": {"agree": 42, "disagree": 1, "too_close_to_tell": 2}, "mean_difference": 0.023, "mean_absolute_difference_as_percent_of_the_mean_size": 2.3, "mean_absolute_difference_in_changes_between_members_as_percent_of_their_mean_size": 11.3}, "CCSD(T) against ωB97M-V": {"on_each_member's_sign": {"agree": 10, "disagree": 0}, "on_each_pair's_order": {"agree": 43, "disagree": 0, "too_close_to_tell": 2}, "mean_difference": -0.021, "mean_absolute_difference_as_percent_of_the_mean_size": 1.7, "mean_absolute_difference_in_changes_between_members_as_percent_of_their_mean_size": 7.3}}}, {"quantity": "the threshold at 0 K of dissociative ionisation, in eV", "methods_and_checks": ["A threshold is the least energy that an electron has to bring for the parts at rest, with no barrier or resonance calculated, and a negative one means that the step gives out energy. Single points in PySCF, in a triple-zeta basis with diffuse functions (quadruple zeta for CCSD(T)), on ωB97X-D3(BJ) structures, with a shared spin–orbit shift and, unless the value is vertical, zero-point energy. A member may never have been made. Each ion has the lowest form that any start reached. Other isomers weren't searched for, and may lie lower. The check that follows covers only the members that are marked as within it. On 16 measured thresholds of dissociative ionisation (of halomethanes, three hydrides and three carbonyls), ωB97M-V is off by a mean of 0.25 eV (2.1%), which passes the limit of 3% that was set beforehand, as do its trends."], "members": [{"member": "e⁻ + BMe2(iPr) → BMe(iPr)⁺ + CH3 + 2 e⁻", "ωB97M-V": 10.2, "PBE0-D3(BJ)": 10.17, "r²SCAN-D4": 10.01, "B2GP-PLYP-D3(BJ)": 10.13, "CCSD(T)": 10.31}, {"member": "e⁻ + AlMe2(iPr) → AlMe(iPr)⁺ + CH3 + 2 e⁻", "ωB97M-V": 9.52, "PBE0-D3(BJ)": 9.44, "r²SCAN-D4": 9.39, "B2GP-PLYP-D3(BJ)": 9.43, "CCSD(T)": 9.59}, {"member": "e⁻ + GaMe2(iPr) → GaMe(iPr)⁺ + CH3 + 2 e⁻", "ωB97M-V": 8.97, "PBE0-D3(BJ)": 8.85, "r²SCAN-D4": 8.8, "B2GP-PLYP-D3(BJ)": 8.88, "CCSD(T)": 9.06}, {"member": "e⁻ + InMe2(iPr) → InMe(iPr)⁺ + CH3 + 2 e⁻", "ωB97M-V": 8.4, "PBE0-D3(BJ)": 8.22, "r²SCAN-D4": 8.11, "B2GP-PLYP-D3(BJ)": 8.23, "CCSD(T)": 8.39}, {"member": "e⁻ + SiMe2(iPr) → SiMe(iPr)⁺ + CH3 + 2 e⁻", "ωB97M-V": 10.11, "PBE0-D3(BJ)": 10.12, "r²SCAN-D4": 10.0, "B2GP-PLYP-D3(BJ)": 10.14, "CCSD(T)": 10.29}, {"member": "e⁻ + GeMe2(iPr) → GeMe(iPr)⁺ + CH3 + 2 e⁻", "ωB97M-V": 9.59, "PBE0-D3(BJ)": 9.55, "r²SCAN-D4": 9.47, "B2GP-PLYP-D3(BJ)": 9.59, "CCSD(T)": 9.76}, {"member": "e⁻ + SnMe2(iPr) → SnMe(iPr)⁺ + CH3 + 2 e⁻", "ωB97M-V": 9.04, "PBE0-D3(BJ)": 8.91, "r²SCAN-D4": 8.8, "B2GP-PLYP-D3(BJ)": 8.92, "CCSD(T)": 9.11}, {"member": "e⁻ + PMe2(iPr) → PMe(iPr)⁺ + CH3 + 2 e⁻", "ωB97M-V": 10.41, "PBE0-D3(BJ)": 10.36, "r²SCAN-D4": 10.24, "B2GP-PLYP-D3(BJ)": 10.43, "CCSD(T)": 10.55}, {"member": "e⁻ + AsMe2(iPr) → AsMe(iPr)⁺ + CH3 + 2 e⁻", "ωB97M-V": 10.1, "PBE0-D3(BJ)": 10.04, "r²SCAN-D4": 9.94, "B2GP-PLYP-D3(BJ)": 10.09, "CCSD(T)": 10.22}, {"member": "e⁻ + SbMe2(iPr) → SbMe(iPr)⁺ + CH3 + 2 e⁻", "ωB97M-V": 9.75, "PBE0-D3(BJ)": 9.67, "r²SCAN-D4": 9.57, "B2GP-PLYP-D3(BJ)": 9.7, "CCSD(T)": 9.79}], "agreement": {"margin": 0.05, "all methods": {"on_each_member's_sign": {"agree": 10, "disagree": 0}, "on_each_pair's_order": {"agree": 40, "disagree": 0, "too_close_to_tell": 5}}, "PBE0-D3(BJ) against ωB97M-V": {"on_each_member's_sign": {"agree": 10, "disagree": 0}, "on_each_pair's_order": {"agree": 43, "disagree": 0, "too_close_to_tell": 2}, "mean_difference": -0.076, "mean_absolute_difference_as_percent_of_the_mean_size": 0.8, "mean_absolute_difference_in_changes_between_members_as_percent_of_their_mean_size": 8.6}, "r²SCAN-D4 against ωB97M-V": {"on_each_member's_sign": {"agree": 10, "disagree": 0}, "on_each_pair's_order": {"agree": 42, "disagree": 0, "too_close_to_tell": 3}, "mean_difference": -0.176, "mean_absolute_difference_as_percent_of_the_mean_size": 1.8, "mean_absolute_difference_in_changes_between_members_as_percent_of_their_mean_size": 8.3}, "B2GP-PLYP-D3(BJ) against ωB97M-V": {"on_each_member's_sign": {"agree": 10, "disagree": 0}, "on_each_pair's_order": {"agree": 41, "disagree": 0, "too_close_to_tell": 4}, "mean_difference": -0.055, "mean_absolute_difference_as_percent_of_the_mean_size": 0.7, "mean_absolute_difference_in_changes_between_members_as_percent_of_their_mean_size": 10.3}, "CCSD(T) against ωB97M-V": {"on_each_member's_sign": {"agree": 10, "disagree": 0}, "on_each_pair's_order": {"agree": 41, "disagree": 0, "too_close_to_tell": 4}, "mean_difference": 0.098, "mean_absolute_difference_as_percent_of_the_mean_size": 1.0, "mean_absolute_difference_in_changes_between_members_as_percent_of_their_mean_size": 9.2}}}, {"quantity": "the threshold at 0 K of dissociative attachment, with the electron on what remains, in eV", "methods_and_checks": ["A threshold is the least energy that an electron has to bring for the parts at rest, with no barrier or resonance calculated, and a negative one means that the step gives out energy. Single points in PySCF, in a triple-zeta basis with diffuse functions (quadruple zeta for CCSD(T)), on ωB97X-D3(BJ) structures, with a shared spin–orbit shift and, unless the value is vertical, zero-point energy. A member may never have been made. Each ion has the lowest form that any start reached. Other isomers weren't searched for, and may lie lower. Thresholds of attachment aren't checked against measurements."], "members": [{"member": "e⁻ + BMe2(iPr) → BMe(iPr)⁻ + CH3", "ωB97M-V": 4.33, "PBE0-D3(BJ)": 4.31, "r²SCAN-D4": 4.12, "B2GP-PLYP-D3(BJ)": 4.28, "CCSD(T)": 4.15}, {"member": "e⁻ + AlMe2(iPr) → AlMe(iPr)⁻ + CH3", "ωB97M-V": 2.6, "PBE0-D3(BJ)": 2.51, "r²SCAN-D4": 2.42, "B2GP-PLYP-D3(BJ)": 2.55, "CCSD(T)": 2.45}, {"member": "e⁻ + GaMe2(iPr) → GaMe(iPr)⁻ + CH3", "ωB97M-V": 2.15, "PBE0-D3(BJ)": 2.13, "r²SCAN-D4": 1.97, "B2GP-PLYP-D3(BJ)": 2.14, "CCSD(T)": 2.11}, {"member": "e⁻ + InMe2(iPr) → InMe(iPr)⁻ + CH3", "ωB97M-V": 1.42, "PBE0-D3(BJ)": 1.36, "r²SCAN-D4": 1.16, "B2GP-PLYP-D3(BJ)": 1.32, "CCSD(T)": 1.31}, {"member": "e⁻ + SiMe2(iPr) → SiMe(iPr)⁻ + CH3", "ωB97M-V": 2.14, "PBE0-D3(BJ)": 2.16, "r²SCAN-D4": 2.01, "B2GP-PLYP-D3(BJ)": 2.16, "CCSD(T)": 2.08}, {"member": "e⁻ + GeMe2(iPr) → GeMe(iPr)⁻ + CH3", "ωB97M-V": 1.46, "PBE0-D3(BJ)": 1.45, "r²SCAN-D4": 1.27, "B2GP-PLYP-D3(BJ)": 1.46, "CCSD(T)": 1.43}, {"member": "e⁻ + SnMe2(iPr) → SnMe(iPr)⁻ + CH3", "ωB97M-V": 0.9, "PBE0-D3(BJ)": 0.84, "r²SCAN-D4": 0.66, "B2GP-PLYP-D3(BJ)": 0.81, "CCSD(T)": 0.81}, {"member": "e⁻ + PMe2(iPr) → PMe(iPr)⁻ + CH3", "ωB97M-V": 2.41, "PBE0-D3(BJ)": 2.4, "r²SCAN-D4": 2.2, "B2GP-PLYP-D3(BJ)": 2.36, "CCSD(T)": 2.33}, {"member": "e⁻ + AsMe2(iPr) → AsMe(iPr)⁻ + CH3", "ωB97M-V": 1.99, "PBE0-D3(BJ)": 2.0, "r²SCAN-D4": 1.81, "B2GP-PLYP-D3(BJ)": 1.95, "CCSD(T)": 1.92}, {"member": "e⁻ + SbMe2(iPr) → SbMe(iPr)⁻ + CH3", "ωB97M-V": 1.58, "PBE0-D3(BJ)": 1.58, "r²SCAN-D4": 1.41, "B2GP-PLYP-D3(BJ)": 1.55, "CCSD(T)": 1.5}], "agreement": {"margin": 0.05, "all methods": {"on_each_member's_sign": {"agree": 10, "disagree": 0}, "on_each_pair's_order": {"agree": 43, "disagree": 0, "too_close_to_tell": 2}}, "PBE0-D3(BJ) against ωB97M-V": {"on_each_member's_sign": {"agree": 10, "disagree": 0}, "on_each_pair's_order": {"agree": 43, "disagree": 0, "too_close_to_tell": 2}, "mean_difference": -0.024, "mean_absolute_difference_as_percent_of_the_mean_size": 1.4, "mean_absolute_difference_in_changes_between_members_as_percent_of_their_mean_size": 4.0}, "r²SCAN-D4 against ωB97M-V": {"on_each_member's_sign": {"agree": 10, "disagree": 0}, "on_each_pair's_order": {"agree": 43, "disagree": 0, "too_close_to_tell": 2}, "mean_difference": -0.195, "mean_absolute_difference_as_percent_of_the_mean_size": 9.3, "mean_absolute_difference_in_changes_between_members_as_percent_of_their_mean_size": 4.2}, "B2GP-PLYP-D3(BJ) against ωB97M-V": {"on_each_member's_sign": {"agree": 10, "disagree": 0}, "on_each_pair's_order": {"agree": 43, "disagree": 0, "too_close_to_tell": 2}, "mean_difference": -0.04, "mean_absolute_difference_as_percent_of_the_mean_size": 2.1, "mean_absolute_difference_in_changes_between_members_as_percent_of_their_mean_size": 4.3}, "CCSD(T) against ωB97M-V": {"on_each_member's_sign": {"agree": 10, "disagree": 0}, "on_each_pair's_order": {"agree": 43, "disagree": 0, "too_close_to_tell": 2}, "mean_difference": -0.089, "mean_absolute_difference_as_percent_of_the_mean_size": 4.2, "mean_absolute_difference_in_changes_between_members_as_percent_of_their_mean_size": 5.3}}}]}